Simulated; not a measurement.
{"step": "SiI2OC(CH3)(CHC(CH3)(O))* → acac* + SiI2*", "abbreviations": {"acac": "acetylacetonate, C5H7O2"}, "face": "NiSi₂(111)", "about": "Part of a network of reactions for the thermal atomic layer deposition of NiSi2 on itself. The slab was cut from the crystal at rev-vdW-DF2's lattice (a = 5.437 Å), and is 10.9 Å thick, with its lowest 50% of atoms held and Si outermost. In rev-vdW-DF2 it had the lowest surface energy of 18 endings of 9 low-index faces that aren't polar, each in its smallest cell, at chemical potentials midway between those of the film's equilibria with its two neighbouring solids. In rev-vdW-DF2's tests of this slab with Cl, CO and an adatom, a finer k-mesh than the energies' moved an energy of adsorption by up to 0.02 eV (2.5%), a wider cell (where the site was the same) by 0.009 eV (1.1%), and more held layers by 0.01 eV (1.2%), where the percentages are of those energies' mean size.", "method": "Plane-wave PAW DFT in our DFT code. rev-vdW-DF2 made the structures and vibrations, from starts that learned potentials proposed, and r²SCAN+rVV10, optB88-vdW and RPBE are single points on those structures. optB88-vdW is close kin to rev-vdW-DF2, so their agreement shows little, and RPBE has no dispersion, so it binds large fragments too weakly. A star marks what is adsorbed. Each fragment is alone in its cell on a clean face, where a film that grows is crowded and rough. Energies are electronic, with no zero-point energy unless they say so. The slab is Ni48Si96, with its lowest 72 atoms held, in a cell of 1.54 nm² by 30 Å, with a dipole correction. Its k-mesh is 2×2 shifted for structures and 2×2 shifted for energies, which are extrapolated from a Gaussian smearing of 0.2 eV. Each energy had a search for lower electronic states. rev-vdW-DF2's also tested for a magnet, and the other methods have spin only where it found one. Wavenumbers are with the slab held still, so by the reduced mass the stretch of a bond to one of its atoms is too low, by up to about half where that atom is much the lighter. Reactants and products are each at their lowest found, and apart, from runs that aren't among those timed here. Atoms count as bonded within 1.22 times the sum of their covalent radii plus 0.1 Å, and hollows of different stacking aren't told apart.", "search": "The learned potential PET-MAD began 18 scans and 40 guesses with the bonds half made, and refined the lowest, which it also tried at 24 other places. Another learned potential climbed from 32 copies of the lowest tops. DFT tried 4 of the lowest paths, and a lower one may exist. Moves between sites and conformers are taken to be faster than the step. One calculator jumped between all these structures, which is the likely cause of any warning on its trajectory's energy.", "known_errors": ["Against 15 barriers of small molecules on Ru, Rh, Ir and NiAl, derived from measurements (three are those of functionals that match molecular beams, one of them RPBE), the mean absolute error was 0.41 eV (46% of the mean size) in rev-vdW-DF2, 0.50 (55%) in r²SCAN+rVV10, 0.35 (39%) in optB88-vdW and 0.16 (18%) in RPBE. On average rev-vdW-DF2 put the 7 from the gas 0.56 eV (77%) too low, the 5 splittings on the surface 0.29 eV (31%) too low and the 3 recombinations 0.28 eV (22%) too high. In rev-vdW-DF2, 29 differences between them of over 0.2 eV (0.87 on average) were 58% off, and 86% had the right sign. So rev-vdW-DF2 missed our pass mark (0.2 eV and 25%, with differences under 50% off and 85% right in sign). RPBE met it. Trends between faces are barely tested. No measured case had a halogen, a precursor or a large ligand, or was on Mo or a silicide.", "A random 162 steps were searched again on PET-MAD alone, about three times as hard and from another seed. In rev-vdW-DF2 its top was over 0.1 eV lower (about 14% of a typical barrier) in 24, and that much higher in 11. Only 10 of the lower ones were converged saddles that lead to the products, and those were at most 0.5 eV lower.", "As a test of the program alone, VASP made r²SCAN+rVV10 single points on the same structures for 1099 steps of smaller fragments without spin. Its barriers differed from our DFT code's by a mean 0.004 eV (0.6% of their mean size), and by at most 0.03."], "outcome": "The top is a saddle that was converged on DFT's forces, with a negative curvature along its mode. DFT relaxations from its two sides gave the structures before and after it. Those could stop at 0.05 eV/Å, so either may be a shelf and no true minimum.", "top_above_the_reactants_eV": {"rev-vdW-DF2": 1.37, "r²SCAN+rVV10": 1.69, "optB88-vdW": 1.42, "RPBE": 1.26, "range": "0.43 eV, 30% of their mean size (0.32 eV without RPBE)"}, "rates": {"about": "By transition-state theory, at kT/h over the highest in free energy of the top and the two sides, with no tunnelling, diffusion or count of equivalent paths. Where two fragments meet, a constant is per site, and is to be multiplied by both coverages. The adsorbate's atoms vibrate harmonically on a rigid slab, with imaginary modes and those under 50 cm⁻¹ raised to that, which understates the entropy of what is loosely bound.", "°C": [200, 300, 400], "forward": {"rev-vdW-DF2_zero_point_change_to_the_top_eV": -0.07, "rev-vdW-DF2_prefactor_over_the_top_at_300_°C_per_s": "8.5e+13", "log10_rate_constant_per_s": {"rev-vdW-DF2": [-0.1, 2.5, 4.2], "r²SCAN+rVV10": [-3.5, -0.3, 1.8], "optB88-vdW": [-0.6, 2.1, 3.9], "RPBE": [1.1, 3.4, 5.1], "range": [4.6, 3.7, 3.3], "range_without_RPBE": [3.4, 2.8, 2.4]}}}, "in_rev-vdW-DF2": {"apart": {"SiI2OC(CH3)(CHC(CH3)(O))*": "O to 1 Si; C to 1 Si; Si to 1 Si", "acac*": "O to 1 Si (×2)"}, "along_the_path": {"before": {"eV_against_the_top_on_the_structures_mesh": -0.81, "parting_O14–Si15_Å": 1.69, "bonded": "O to 1 Si; Si to 1 Si"}, "top": {"eV_against_the_top_on_the_structures_mesh": 0.0, "parting_O14–Si15_Å": 2.17, "bonded": "O to 1 Si (×2); Si to 1 Ni and 1 Si; I to 1 Si"}, "after": {"eV_against_the_top_on_the_structures_mesh": -0.92, "parting_O14–Si15_Å": 3.57, "bonded": "O to 1 Si (×2); Si to 1 Ni and 2 Si; I to 1 Si"}}, "at_the_top": {"bonds_to_the_slab_Å": {"O6–Si(s)": [1.72], "O14–Si(s)": [1.82], "Si15–Si(s)": [2.39], "Si15–Ni(s)": [2.77], "I16–Si(s)": [2.89]}, "own_bonds_Å": {"C1–C5": 1.48, "C5–O6": 1.34, "C5–C7": 1.39, "C7–C9": 1.39, "C9–C10": 1.49, "C9–O14": 1.36, "O14–Si15": 2.17, "Si15–I16": 2.67, "Si15–I17": 2.56}, "bader_charge_e": -1.23, "bader_charges_e": {"C1": 0.02, "C5": 0.61, "O6": -1.35, "C7": 0.01, "C9": 0.53, "C10": 0.03, "O14": -1.36, "Si15": 0.8, "I16": -0.32, "I17": -0.4}, "work_function_eV": {"clean": 4.74, "with_it": 4.4}, "d_band_centre_of_the_bonded_atoms_when_clean_eV": -2.66, "largest_move_of_a_slab_atom_Å": 0.13, "wavenumbers_cm-1": "82i 19 31 33 51 59 68 73 88 105 122 146 159 163 184 211 246 267 305 346 370 425 466 523 581 609 825 865 915 982 990 999 1011 1125 1223 1285 1329 1345 1354 1392 1406 1419 1440 1524 2822 2906 2946 2956 3043 3046 3088", "structure_Å": "C1 0.00 0.00 3.10; H2 -0.14 0.75 3.88; H3 -0.70 0.22 2.26; H4 -0.29 -1.00 3.47; C5 1.40 -0.03 2.59; O6 1.69 -1.00 1.72; C7 2.37 0.86 3.05; H8 2.03 1.54 3.83; C9 3.72 0.97 2.73; C10 4.65 1.90 3.43; H11 5.13 2.58 2.71; H12 4.14 2.49 4.20; H13 5.46 1.32 3.91; O14 4.32 0.23 1.76; Si15 5.21 -1.74 1.91; I16 7.72 -1.95 2.80; I17 4.05 -2.28 4.12; Si(s) 1.36 -1.17 0.04; Si(s) 4.58 0.70 0.02; Ni(s) 5.76 -1.16 -0.74; Si(s) 4.61 -3.15 0.07; Si(s) 7.97 -1.20 0.02"}}, "notes": ["SiI2* has no energy, as it relaxed to SiI* + I*.", "Whatever has over nine atoms other than H is in a wider cell than the rest. Each energy is taken against its own cell's clean slab.", "Past the top further bonds part, to give acac* + SiI* + I*, so the path doesn't end at the equation's products, and any backward rate follows only from detailed balance."], "run_times": ["a search for a fragment's poses with the learned potential PET-MAD (161 atoms): 1,582 s on 16 vCPUs (AMD EPYC).", "a search for a step's saddles with the learned potential PET-MAD (161 atoms): 3,632 s on 16 vCPUs (AMD EPYC).", "rev-vdW-DF2 search for a saddle and its ends in our DFT code, with the learned potential PET-MAD choosing the steps, 2 runs (161 atoms): 1,221 to 7,588 s each on 16 vCPUs (AMD EPYC, Intel Xeon).", "rev-vdW-DF2 relaxation of a slab in our DFT code (144 atoms): 56 s on 16 vCPUs (AMD EPYC).", "rev-vdW-DF2 single point on a slab in our DFT code, with a search for lower electronic states, 3 runs (144 to 161 atoms): 43 to 594 s each on 16 vCPUs (AMD EPYC).", "r²SCAN+rVV10 single point on a slab in our DFT code, with a search for lower electronic states, 2 runs (144 to 161 atoms): 229 to 235 s each on 16 vCPUs (AMD EPYC).", "optB88-vdW single point on a slab in our DFT code, with a search for lower electronic states, 2 runs (144 to 161 atoms): 49 to 156 s each on 16 vCPUs (AMD EPYC, Intel Xeon).", "RPBE single point on a slab in our DFT code, with a search for lower electronic states, 2 runs (144 to 161 atoms): 35 to 63 s each on 16 vCPUs (AMD EPYC, Intel Xeon).", "searches for saddles and their ends with a learned potential, and not DFT (161 atoms): 21 s on one shared H100.", "rev-vdW-DF2 force constants of an adsorbate by finite differences in our DFT code, 3 runs (161 atoms): 1,163 to 1,805 s each on 16 vCPUs (AMD EPYC, Intel Xeon)."]}